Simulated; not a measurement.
{"formula": "RaCo2N2", "space_group": "I4/mcm", "property": "plasma frequency and Fermi velocity", "method": {"name": "r²SCAN", "program": "The DFT code and BoltzTraP2 26.3.1", "known_error": "In our tests on 28 metals, its plasma frequencies missed the measured ones by 13% in the median and were mostly too high, most of all in the magnets Fe and FeSn, at 1.7 and 2.6 times the measured."}, "notes": ["BoltzTraP2 interpolated the bands from 13454 irreducible k-points. The sums over the Fermi surface are at 300 K, without spin–orbit coupling. The plasma frequency is Drude's, unscreened. All electrons are taken to have one mean free path λ, which isn't calculated. Correlations that make electrons heavier are left out.", "These are the figures of the magnetic order that is given, and can change much with that order.", "The remaining notes are on the crystal's structure and ground state.", "Nearly all the compounds of Ra from which the hull is built are copies of like elements' compounds, so a missing competing phase is likelier than usual.", "r²SCAN puts the magnetic metals Cr, Fe and Co too low in energy beside many of their compounds, so this crystal's energy above the hull may be too high."], "caution": "The crystal's structure or ground state is in some doubt; see the notes after the results.", "values": {"plasma_frequency_eV": 1.91, "rms_fermi_velocity_1e5_m_per_s": 3.32, "resistivity_times_mean_free_path_1e-16_ohm_m2": 50.2, "lowest_plasma_frequency_eV": 0.71, "highest_plasma_frequency_eV": 2.28, "resistivity_times_mean_free_path_along_best_axis_1e-16_ohm_m2": 37.2, "resistivity_times_mean_free_path_along_worst_axis_1e-16_ohm_m2": 167}, "structure": {"cell": {"a": 6.069, "c": 9.389}, "sites": [["Ra", "4a", 0, 0, 0.25], ["Co", "8h", 0.1317, 0.6317, 0], ["N", "8h", 0.336, 0.836, 0]], "relaxed_in": "r²SCAN", "starting_structure": "a guess, made by putting other elements into another crystal's structure, with its cell estimated from like compounds, by learned potentials and a fit to DFT's volumes"}, "ground_state": {"method": "r²SCAN", "program": "dft", "energy_above_hull_meV_per_atom": 22, "magnetic_order": "antiferromagnetic"}, "notes_on_the_results": {"notes": ["The plasma frequency is 2.28 eV in the ab plane and 0.71 along c, with a root mean square of 1.91. On their own k-mesh, these sums have 0.22 states per eV and atom at the Fermi level.", "The resistivity times λ is 37.2 × 10⁻¹⁶ Ω m² in the ab plane and 167 along c, with a harmonic mean of 50.2.", "The remaining notes are on the crystal's structure and ground state.", "DFT often gives a metal weak moments that the real one lacks, so this one's may not be real.", "In its magnetic order, a distortion strains the crystal by up to 0.5% and shifts atoms by up to 0.03 Å, which is averaged out in the structure that is given."]}, "run_times": {"this_property": ["r²SCAN single point with band energies, 49 runs (20 atoms, 256 k-points, spin-polarised): from 47 s (bands at 50 k-points) to 15 min (bands at 454 k-points) on 16 vCPUs, summing to 3.0 h.", "BoltzTraP2, band interpolation and Boltzmann transport, 5 runs (20 atoms, 10 bands): from 3 s (50 irreducible k-points) to 22 s (1,815 irreducible k-points) on 4 vCPUs (AMD EPYC), summing to 41 s.", "BoltzTraP2, band interpolation and Boltzmann transport, 2 runs (20 atoms, 10 bands): 97 s (4,960 irreducible k-points) and 12 min (13,454 irreducible k-points) on 32 vCPUs.", "Together these used 55 vCPU-hours."]}}